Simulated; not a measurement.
{"formula": "MgMnSe2", "space_group": "R-3m", "property": "band gap", "method": {"name": "HSE06, without phonons or spin–orbit coupling", "program": "dft", "known_error": "In our tests on eight chalcogenides of divalent manganese, HSE06 missed the measured gap by 0.3 eV on average, and was about 1 eV too narrow in the one oxide."}, "notes": ["Whether the gap is direct is judged in the zone of the magnetic cell, which is 4 times as large as the crystal's primitive cell and folds its bands.", "The remaining notes are on the crystal's structure and ground state.", "r²SCAN can choose the wrong magnetic order, or give one to a crystal that really has none."], "caution": "The crystal's structure or ground state is in some doubt; see the notes after the results.", "structure": {"cell": {"a": 3.865, "c": 18.921}, "sites": [["Mg", "3a", 0, 0, 0], ["Mn", "3b", 0, 0, 0.5], ["Se", "6c", 0, 0, 0.2495]], "relaxed_in": "r²SCAN", "starting_structure": "a calculated one from the Alexandria database"}, "values": {"band_gap_eV": 2.39, "gap_type": "indirect", "least_direct_gap_eV": 2.46}, "ground_state": {"method": "r²SCAN", "program": "dft", "energy_above_hull_meV_per_atom": 37, "band_gap_eV": 1.92, "magnetic_order": "antiferromagnetic"}, "notes_on_the_results": {"notes": ["The remaining notes are on the crystal's structure and ground state.", "Another structure of this formula, one built by analogy with a form of MgZnSe₂, in space group Pna2_1, lies 31 meV per atom below the crystal.", "A non-collinear magnetic order, of which none was calculated, is likely to be lower."]}, "run_times": {"this_property": ["HSE06 single point with band energies (16 atoms, 3×3×3 k-mesh, bands at 11 k-points, spin-polarised): 2.0 min on 16 vCPUs (Intel Xeon).", "PBEsol+U single point (16 atoms, 8 k-points, spin-polarised): 8 s on 4 vCPUs (Intel Xeon).", "HSE06 single point (16 atoms, 3×3×3 k-mesh, spin-polarised): 60 s on 16 vCPUs (Intel Xeon).", "Together these used 49 vCPU-minutes."]}}